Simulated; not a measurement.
{"formula": "Mn2SiSe4", "space_group": "Pnma", "property": "Raman spectrum", "method": {"name": "harmonic modes at Γ, from force constants by displacements in r²SCAN, and Raman tensors by perturbation theory in PBEsol, with Placzek's formula for a powder's areas at 532 nm and 300 K, off resonance", "program": "The DFT code, with our own scripts for the modes, their symmetries and their areas", "known_error": "In our tests on 11 magnets with a gap, ten of them with a U, half of 62 measured Raman lines were met within 1.2%, and nine in ten within 3.8%."}, "notes": ["Strongest means of largest area. Widths aren't calculated, and a narrow line may stand taller.", "At third order the DFT code takes a magnet only in a GGA without a U, whose gap is usually far too narrow, and the response may then be several times too large. So the lines' areas, the permittivity and any longitudinal frequency are unsettled, and nothing that rests on them counts as a value.", "Only a few kinds of bond are examined in naming a mode's motion, so it may also stretch others.", "Scattering by magnons is left out.", "The remaining notes are on the crystal's structure and ground state.", "r²SCAN can choose the wrong magnetic order, or give one to a crystal that really has none."], "caution": "Some of these results are doubtful; see the notes after them.", "structure": {"cell": {"a": 13.281, "b": 7.755, "c": 6.238}, "sites": [["Mn", "4a", 0, 0, 0], ["Mn", "4c", 0.2313, 0.25, 0.4926], ["Si", "4c", 0.4114, 0.25, 0.9058], ["Se", "4c", 0.0696, 0.25, 0.7421], ["Se", "4c", 0.4077, 0.25, 0.2673], ["Se", "8d", 0.1679, 0.5191, 0.2493]], "relaxed_in": "r²SCAN", "starting_structure": "a calculated one from the Materials Project"}, "values": {"lines_allowed_by_symmetry": 36, "strongest_line_cm-1": null, "strongest_line_percent_of_area": null, "strongest_line_efficiency_1e-9_per_cm_per_sr": null, "total_efficiency_1e-9_per_cm_per_sr": null, "lines": [{"frequency_cm-1": 54, "symmetry": "B3g", "area_percent_of_strongest": null, "kinetic_energy_and_motion": "Se 52%, Mn 45%"}, {"frequency_cm-1": 60, "symmetry": "Ag", "area_percent_of_strongest": null, "kinetic_energy_and_motion": "Se 60%, Mn 37%"}, {"frequency_cm-1": 82, "symmetry": "B1g", "area_percent_of_strongest": null, "kinetic_energy_and_motion": "Se 92%"}, {"frequency_cm-1": 83, "symmetry": "B2g", "area_percent_of_strongest": null, "kinetic_energy_and_motion": "Se 77%; shifts SiSe₄ groups"}, {"frequency_cm-1": 84, "symmetry": "Ag", "area_percent_of_strongest": null, "kinetic_energy_and_motion": "Se 68%, Mn 22%; shifts SiSe₄ groups"}, {"frequency_cm-1": 88, "symmetry": "B2g", "area_percent_of_strongest": null, "kinetic_energy_and_motion": "Se 61%, Mn 33%"}, {"frequency_cm-1": 95, "symmetry": "B3g", "area_percent_of_strongest": null, "kinetic_energy_and_motion": "Se 93%; turns SiSe₄ groups"}, {"frequency_cm-1": 97, "symmetry": "B1g", "area_percent_of_strongest": null, "kinetic_energy_and_motion": "Se 82%"}, {"frequency_cm-1": 101, "symmetry": "B3g", "area_percent_of_strongest": null, "kinetic_energy_and_motion": "Se 76%, Mn 16%"}, {"frequency_cm-1": 103, "symmetry": "Ag", "area_percent_of_strongest": null, "kinetic_energy_and_motion": "Se 83%, Mn 16%"}, {"frequency_cm-1": 108, "symmetry": "B2g", "area_percent_of_strongest": null, "kinetic_energy_and_motion": "Se 91%"}, {"frequency_cm-1": 109, "symmetry": "B1g", "area_percent_of_strongest": null, "kinetic_energy_and_motion": "Se 71%, Mn 26%"}, {"frequency_cm-1": 111, "symmetry": "Ag", "area_percent_of_strongest": null, "kinetic_energy_and_motion": "Se 72%, Mn 21%"}, {"frequency_cm-1": 116, "symmetry": "B3g", "area_percent_of_strongest": null, "kinetic_energy_and_motion": "Se 88%; bends SiSe₄ groups"}, {"frequency_cm-1": 119, "symmetry": "Ag", "area_percent_of_strongest": null, "kinetic_energy_and_motion": "Se 59%, Mn 37%"}, {"frequency_cm-1": 124, "symmetry": "B2g", "area_percent_of_strongest": null, "kinetic_energy_and_motion": "Se 85%; bends SiSe₄ groups"}, {"frequency_cm-1": 124, "symmetry": "B1g", "area_percent_of_strongest": null, "kinetic_energy_and_motion": "Se 65%, Mn 35%"}, {"frequency_cm-1": 134, "symmetry": "B1g", "area_percent_of_strongest": null, "kinetic_energy_and_motion": "Se 87%; bends SiSe₄ groups"}, {"frequency_cm-1": 136, "symmetry": "B2g", "area_percent_of_strongest": null, "kinetic_energy_and_motion": "Se 87%; bends SiSe₄ groups"}, {"frequency_cm-1": 154, "symmetry": "B3g", "area_percent_of_strongest": null, "kinetic_energy_and_motion": "Se 79%, Mn 20%; stretches Mn–Se"}, {"frequency_cm-1": 154, "symmetry": "Ag", "area_percent_of_strongest": null, "kinetic_energy_and_motion": "Se 81%, Mn 17%; bends SiSe₄ groups"}, {"frequency_cm-1": 157, "symmetry": "B2g", "area_percent_of_strongest": null, "kinetic_energy_and_motion": "Mn 62%, Se 36%; stretches Mn–Se"}, {"frequency_cm-1": 160, "symmetry": "B3g", "area_percent_of_strongest": null, "kinetic_energy_and_motion": "Se 93%; bends SiSe₄ groups"}, {"frequency_cm-1": 161, "symmetry": "B1g", "area_percent_of_strongest": null, "kinetic_energy_and_motion": "Se 85%; bends SiSe₄ groups"}, {"frequency_cm-1": 165, "symmetry": "Ag", "area_percent_of_strongest": null, "kinetic_energy_and_motion": "Se 62%, Mn 36%; bends SiSe₄ groups"}, {"frequency_cm-1": 183, "symmetry": "B2g", "area_percent_of_strongest": null, "kinetic_energy_and_motion": "Se 55%, Mn 43%; stretches Mn–Se"}, {"frequency_cm-1": 196, "symmetry": "B2g", "area_percent_of_strongest": null, "kinetic_energy_and_motion": "Se 80%, Mn 15%; bends SiSe₄ groups"}, {"frequency_cm-1": 200, "symmetry": "Ag", "area_percent_of_strongest": null, "kinetic_energy_and_motion": "Se 83%; bends SiSe₄ groups"}, {"frequency_cm-1": 224, "symmetry": "Ag", "area_percent_of_strongest": null, "kinetic_energy_and_motion": "Se 99%; stretches Si–Se symmetrically"}, {"frequency_cm-1": 225, "symmetry": "B2g", "area_percent_of_strongest": null, "kinetic_energy_and_motion": "Se 94%; stretches Si–Se symmetrically"}, {"frequency_cm-1": 385, "symmetry": "B3g", "area_percent_of_strongest": null, "kinetic_energy_and_motion": "Si 82%, Se 18%; stretches Si–Se antisymmetrically"}, {"frequency_cm-1": 387, "symmetry": "Ag", "area_percent_of_strongest": null, "kinetic_energy_and_motion": "Si 82%, Se 18%; stretches Si–Se antisymmetrically"}, {"frequency_cm-1": 389, "symmetry": "B2g", "area_percent_of_strongest": null, "kinetic_energy_and_motion": "Si 82%, Se 18%; stretches Si–Se antisymmetrically"}, {"frequency_cm-1": 392, "symmetry": "B1g", "area_percent_of_strongest": null, "kinetic_energy_and_motion": "Si 81%, Se 18%; stretches Si–Se antisymmetrically"}, {"frequency_cm-1": 428, "symmetry": "Ag", "area_percent_of_strongest": null, "kinetic_energy_and_motion": "Si 85%, Se 15%; stretches Si–Se antisymmetrically"}, {"frequency_cm-1": 435, "symmetry": "B2g", "area_percent_of_strongest": null, "kinetic_energy_and_motion": "Si 85%; stretches Si–Se antisymmetrically"}], "optical_modes_by_where_symmetry_allows_them": {"Raman": "11Ag + 7B1g + 11B2g + 7B3g", "infrared": "13B1u + 9B2u + 13B3u", "neither Raman nor infrared": "10Au"}, "mean_electronic_permittivity_in_PBEsol": null}, "ground_state": {"method": "r²SCAN", "program": "dft", "energy_above_hull_meV_per_atom": 7, "magnetic_order": "antiferromagnetic"}, "notes_on_the_results": {"notes": ["By the unsettled areas, the line of largest area, at 224 cm⁻¹ and of symmetry Ag, has an efficiency of 16025 × 10⁻⁹ per cm and steradian, and 41% of the area of all the lines. Together, they have 39068 × 10⁻⁹ per cm and steradian.", "In the vibration at 224 cm⁻¹, with the largest move of an atom taken as 0.1 Å, the first-order changes of length include +0.09 to +0.10 Å for Si–Se (2.26 to 2.30 Å long, and changing most at 2.26) and −0.08 to +0.02 Å for Mn–Se (2.65 to 2.75 Å long, and changing most at 2.65).", "For the three strongest lines by the unsettled areas, the sites with at least 15% of the kinetic energy are: Se3 (50%), Se1 (26%) and Se2 (23%) in the Ag line at 224 cm⁻¹; Se2 (30%), Se3 (28%) and Se1 (24%) in the Ag line at 200 cm⁻¹; Se3 (66%) in the B2g line at 124 cm⁻¹. An element's sites are numbered in the structure's order.", "With a least direct gap of only 0.31 eV in PBEsol, the Raman strengths are rough, and in our test a gap of 1.2 eV gave ZnO the wrong strongest line. They grow fast as a gap narrows, so any error in the gap shows in them, and a laser of 2.33 eV that is near the real gap, or above it, gives other strengths, by resonance.", "A separate calculation of its harmonic spectrum, by frozen waves, found no imaginary mode at its own wavevectors.", "The remaining notes are on the crystal's structure and ground state.", "Without a U, the gap in r²SCAN of a compound with moments on an open d shell can be several times too narrow."]}, "run_times": {"this_property": ["r²SCAN finite-difference Γ-point phonons with their ground state, 2 runs (28 atoms, spin-polarised): 57 min (40 k-points) and 6.2 h (144 k-points) on 16 vCPUs.", "PBEsol single point (28 atoms, 18 k-points, spin-polarised): 32 s on 4 vCPUs (Intel Xeon).", "PBEsol single point (28 atoms, 72 k-points, spin-polarised): 18 s on 16 vCPUs (AMD EPYC).", "PBEsol DFPT Raman tensors and χ⁽²⁾ with their ground state (28 atoms, 24 k-points, 480-point k-mesh for the field's response in a reduced basis, spin-polarised): 4.0 h on 32 vCPUs (AMD EPYC).", "PBEsol single point with band energies, 2 runs (28 atoms, 72 k-points, spin-polarised): 66 s (bands at 5 k-points) and 2.2 min (bands at 93 k-points) on 16 vCPUs (Intel Xeon).", "Together these used 243 vCPU-hours."]}}